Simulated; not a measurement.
{"molecule": "Mo(cod)", "what": "How (1,5-cyclooctadiene)molybdenum ionises, takes up an electron and breaks into ions, in the gas", "formula": "C8H12Mo", "ligands": {"cod": "1,5-cyclooctadiene"}, "about": "Each species is calculated as one molecule in vacuum, in its lowest form found. Molecules are chosen to fill series, and some have never been made.", "series": ["The ions of M(cod), in the gas", "The ions of MoL (L neutral), in the gas", "The ions of Mo(cod)(CO)ₙ, in the gas", "Ions by the loss of cod from M(cod), in the gas", "Ions by the loss of L from MoL (L neutral), in the gas", "Ions by the loss of cod from Mo(cod)(CO)ₙ, in the gas"], "method": {"program": "PySCF 2.15.1, with density fitting. Our own code converges most of its orbitals, by direct minimisation, moves the atoms, and does some of its sums in a faster order.", "structures": "Relaxed in ωB97X-D3(BJ) and def2-TZVP (def2-SVP on C and H past 12 atoms), with core potentials beyond Kr, and with diffuse s and p functions for an anion. Differences of its forces gave the harmonic vibrations. Hirshfeld's charges and spins rest on spherical, spin-restricted Hartree–Fock atoms in their ground configurations, with fractional fillings.", "search": "A neutral's shapes, conformers and spins were searched with the learned potential OrbMol-v2, and then with DFT. Each ion was relaxed in its likely spins, first in def2-SVP, from the neutral's structure, from forms that the potential proposed and, with up to 8 atoms, from stretched and bent ones. It's the lowest form that any start reached, even if its bonds changed. Other isomers weren't searched for, and may lie lower.", "energies": "Differences of single points on those structures, with all electrons and scalar relativity (X2C), in x2c-TZVPPall with diffuse s, p and d functions (on H, x2c-TZVPall with a diffuse s). Each electronic state is the lowest found in ωB97X-D3(BJ), and the other methods start from it. Open shells are unrestricted, and so is a singlet where that was found to lower it. The main method is ωB97M-V, whose VV10 term is added after convergence, and B2GP-PLYP is a double hybrid. Each species has the spin that is lowest in ωB97M-V, unless all three other functionals put another lower. PBE0, and r²SCAN more so, tend to spread a hole or an extra electron too widely, which makes such ions too stable. An anion counts only if it holds its electron, in ωB97M-V and at its own structure, since the energy of one that doesn't depends on the basis.", "shared_terms": "Every method's value includes the same spin–orbit shift, from two-component X2C with Boettger's screening, in a split-valence basis, with 30% exact and 70% non-collinear Slater exchange, whose spin part is scaled where a transition metal's spin would otherwise change. In tests that scaling itself lowered a state by up to 0.14 eV (2% of an ionisation energy), and which states had it isn't recorded. The shift can also miss much of a degenerate level's lowering, which matters most in small radicals of heavy metals. Adiabatic values and thresholds are for 0 K, with the same unscaled zero-point energies. Vertical ones have none. An affinity is positive where the anion lies below the neutral.", "neutrals_whose_search_was_refined_in_PBE0-D3(BJ)_in_dft": ["cod"]}, "checks_against_measurements": ["On 24 measured vertical ionisation energies of transition metals' compounds (d⁰ and d¹⁰ halides and oxides, metallocenes and two carbonyls), ωB97M-V is off by a mean of 0.22 eV (2.3%), which passes the limit of 5% that was set beforehand, as do its trends. It had no case like this one, so this counts as unchecked.", "On 23 measured adiabatic ionisation energies of transition metals' compounds (small oxides, carbonyls, Cp compounds and three monofluorides), ωB97M-V is off by a mean of 0.22 eV (2.9%), which passes the limit of 5% that was set beforehand, as do its trends. It had no case like this one, so this counts as unchecked.", "On 36 measured adiabatic electron affinities of transition metals' compounds (mostly oxides and carbonyls, with only two halides), ωB97M-V is off by a mean of 0.20 eV (9.8%), which passes the limit of 12% that was set beforehand, as do its trends. It had no case like this one, so this counts as unchecked.", "On 14 measured vertical detachment energies (two thirds of them of metal halides' closed-shell anions), ωB97M-V is off by a mean of 0.13 eV (2.7%), but that is too few to judge. It gave no value for 1 more. Its mean signed error is -2.0%, and its largest is 0.22 eV. Its differences between related molecules are 17% off, and 5 of the 5 that are clearly not zero have the right sign. The other methods' mean errors are PBE0-D3(BJ) 11.1% on 14, r²SCAN-D4 15.0% on 14, B2GP-PLYP-D3(BJ) 5.4% on 14, CCSD(T) 1.2% on 14.", "On 16 measured thresholds of dissociative ionisation (of halomethanes, three hydrides and three carbonyls), ωB97M-V is off by a mean of 0.25 eV (2.1%), which passes the limit of 3% that was set beforehand, as do its trends. It had no case like this one, so this counts as unchecked.", "Vertical affinities and the other thresholds have no check of their own."], "check_of_the_search": "120 of these molecules, of up to 25 atoms, were drawn at random and calculated again from other starts, with twice the search. Of 63 main-group ones, 59 kept their ionisation energies and adiabatic affinity within 0.05 eV (about 0.5% of an ionisation energy), and in 1 a value changed by over 0.2 eV or only one search found the ion. Of 57 with a transition metal, 54 kept their ionisation energies and adiabatic affinity within 0.05 eV (about 0.5% of an ionisation energy), and in none a value changed by over 0.2 eV or only one search found the ion.", "check_in_a_second_code": "Psi4 1.11 repeated ωB97M-V's single points for 56 small molecules drawn at random, from its own first guess and with no search for the electronic state. Of 99 adiabatic ionisation energies and affinities, 88 agree within 0.02 eV (about 0.2% of an ionisation energy, or 1% of an affinity), and 9 differ by over 0.1 eV. In 8 of those Psi4's total energies are the higher, as they would be if it stopped in a higher state. The median difference is 0.3 meV. ", "doubts": ["Some of these results are doubtful; see the notes after them."], "ionisation": {"vertical_ionisation_energy": {"eV": {"ωB97M-V": 6.17, "PBE0-D3(BJ)": 6.31, "r²SCAN-D4": 6.36, "B2GP-PLYP-D3(BJ)": 6.24}, "agreement": "They agree on its sign, and span 0.19 eV (3% of ωB97M-V's).", "of_which_eV": {"spin–orbit": -0.01}}, "adiabatic_ionisation_energy": {"eV": {"ωB97M-V": 6.06, "PBE0-D3(BJ)": 6.16, "r²SCAN-D4": 6.26, "B2GP-PLYP-D3(BJ)": 6.25}, "agreement": "They agree on its sign, and span 0.20 eV (3% of ωB97M-V's).", "of_which_eV": {"zero-point": 0.05, "spin–orbit": 0.0}}, "the_ion's_relaxation_from_the_neutral's_structure_in_ωB97M-V_eV": -0.17, "the_orbital_that_is_emptied_in_ωB97M-V": {"percent_on": {"Mo 4d": 92}, "rms_radius_Å": 1.3, "without_that_electron_it_is_a": "doublet"}}, "attachment": {"vertical_electron_affinity": {"eV": {"ωB97M-V": 0.44, "PBE0-D3(BJ)": 0.44, "r²SCAN-D4": 0.48, "B2GP-PLYP-D3(BJ)": 0.42}, "agreement": "They agree on its sign, and span 0.06 eV (14% of ωB97M-V's).", "of_which_eV": {"spin–orbit": 0.0}}, "adiabatic_electron_affinity": {"eV": {"ωB97M-V": 0.5, "PBE0-D3(BJ)": 0.49, "r²SCAN-D4": 0.54, "B2GP-PLYP-D3(BJ)": 0.47}, "agreement": "They agree on its sign, and span 0.07 eV (14% of ωB97M-V's).", "of_which_eV": {"zero-point": 0.05, "spin–orbit": 0.0}}, "anion's_vertical_detachment_energy": {"eV": {"ωB97M-V": 0.46, "PBE0-D3(BJ)": 0.46, "r²SCAN-D4": 0.5, "B2GP-PLYP-D3(BJ)": 0.45}, "agreement": "They agree on its sign, and span 0.05 eV (11% of ωB97M-V's).", "of_which_eV": {"spin–orbit": 0.0}}, "the_ion's_relaxation_from_the_neutral's_structure_in_ωB97M-V_eV": 0.0, "the_extra_electron's_orbital_in_the_relaxed_anion_in_ωB97M-V": {"percent_on": {"Mo 5s": 53, "Mo 4d": 22, "beyond the free atoms' filled and partly filled shells": 19}, "rms_radius_Å": 2.7, "without_that_electron_it_is_a": "triplet"}}, "breaking": {"a_threshold_is": "The least energy that an electron has to bring, for two parts at rest in their lowest forms. An ion can appear later than that, since no barrier or rate of breaking is calculated, and attachment happens only at the molecule's resonances, which aren't calculated either. A negative threshold means that the step gives out energy. To break a bond into neutrals or an ion pair, an electron usually has to excite the molecule first, which can take several eV more than the energy given. Only the breaks that are listed were calculated, and another, such as one within a ligand or the loss of H2 or HX, may need less.", "breaks": [{"parts": [{"species": "Mo", "name": "molybdenum atom", "spins": {"Mo": "septet", "Mo⁺": "sextet", "Mo⁻": "sextet"}, "in_ωB97M-V_eV": {"adiabatic ionisation energy": 6.91, "adiabatic electron affinity": 0.62}}, {"species": "cod", "name": "1,5-cyclooctadiene", "spins": {"cod": "singlet", "cod⁺": "doublet"}, "in_ωB97M-V_eV": {"adiabatic ionisation energy": 8.54}, "notes": ["No form of cod⁻ was found that holds its electron and lies less than 1 eV above cod, in ωB97X-D3(BJ) and without zero-point energy."]}], "thresholds": [{"bond dissociation energy at 0 K": "Mo(cod) → Mo + cod", "eV": {"ωB97M-V": 1.56, "PBE0-D3(BJ)": 1.77, "r²SCAN-D4": 1.79, "B2GP-PLYP-D3(BJ)": 2.03}, "agreement": "They agree on its sign, and span 0.47 eV (30% of ωB97M-V's).", "of_which_eV": {"zero-point": 0.04, "spin–orbit": 0.01}}, {"dissociative ionisation": "e⁻ + Mo(cod) → Mo⁺ + cod + 2 e⁻", "eV": {"ωB97M-V": 8.48, "PBE0-D3(BJ)": 8.96, "r²SCAN-D4": 9.26, "B2GP-PLYP-D3(BJ)": 9.0}, "agreement": "They agree on its sign, and span 0.78 eV (9% of ωB97M-V's).", "of_which_eV": {"zero-point": 0.04, "spin–orbit": 0.01}, "dissociation_energy_of_Mo(cod)⁺_into_these_in_ωB97M-V_eV": 2.42}, {"dissociative ionisation": "e⁻ + Mo(cod) → Mo + cod⁺ + 2 e⁻", "eV": {"ωB97M-V": 10.1, "PBE0-D3(BJ)": 10.11, "r²SCAN-D4": 10.03, "B2GP-PLYP-D3(BJ)": 10.55}, "agreement": "They agree on its sign, and span 0.52 eV (5% of ωB97M-V's).", "of_which_eV": {"zero-point": -0.02, "spin–orbit": 0.01}, "dissociation_energy_of_Mo(cod)⁺_into_these_in_ωB97M-V_eV": 4.04}, {"dissociative attachment": "e⁻ + Mo(cod) → Mo⁻ + cod", "eV": {"ωB97M-V": 0.94, "PBE0-D3(BJ)": 1.42, "r²SCAN-D4": 1.46, "B2GP-PLYP-D3(BJ)": 1.46}, "agreement": "They agree on its sign, and span 0.52 eV (55% of ωB97M-V's).", "of_which_eV": {"zero-point": 0.04, "spin–orbit": 0.0}, "dissociation_energy_of_Mo(cod)⁻_into_these_in_ωB97M-V_eV": 1.44}, {"ion pair": "e⁻ + Mo(cod) → Mo⁻ + cod⁺ + e⁻", "eV": {"ωB97M-V": 9.48, "PBE0-D3(BJ)": 9.76, "r²SCAN-D4": 9.71, "B2GP-PLYP-D3(BJ)": 9.98}, "agreement": "They agree on its sign, and span 0.50 eV (5% of ωB97M-V's).", "of_which_eV": {"zero-point": -0.02, "spin–orbit": 0.0}}]}], "notes": ["In ωB97M-V the lowest dissociative ionisation here is e⁻ + Mo(cod) → Mo⁺ + cod + 2 e⁻, at 8.48 eV. It's the lowest in the other methods too."]}, "structures": [{"species": "Mo(cod)", "spin": "triplet", "⟨S²⟩_in_ωB97M-V": 2.03, "spins_relaxed": ["singlet", "triplet", "quintet", "septet"], "electronic_energies_of_other_low_spins_over_this_one_eV": {"singlet": {"ωB97M-V": 0.23, "PBE0-D3(BJ)": 0.31, "r²SCAN-D4": 0.34, "B2GP-PLYP-D3(BJ)": 0.22, "note": "This is a mixture of spins (⟨S²⟩ is 0.80 in ωB97M-V), so the pure singlet's gap may differ much. It's probably about twice as large."}}, "starts_relaxed": {"by the learned potential": 100, "by DFT": 6}, "in_ωB97X-D3(BJ)": {"parts": [{"part": "Mo", "count": 1, "Hirshfeld_charge_e": 0.51, "Hirshfeld_spin": 1.95}, {"part": "cod", "count": 1, "distances_Å": {"Mo–C": [2.087, 2.087, 2.096, 2.096]}, "Hirshfeld_charge_e": -0.51, "Hirshfeld_spin": 0.05}], "zero_point_energy_eV": 4.924, "atoms_Å": "Mo 0.000 0.000 0.000; C -1.211 2.111 -1.836; C -2.360 1.644 -0.911; C -1.852 0.907 0.323; C -0.845 1.465 1.238; C -0.246 2.859 1.029; C 1.051 2.822 0.187; C 1.115 1.606 -0.731; C 0.048 1.253 -1.679; H -1.551 2.087 -2.884; H -0.961 3.166 -1.634; H -3.008 2.499 -0.640; H -3.004 0.941 -1.468; H -2.614 0.269 0.804; H -0.969 1.170 2.293; H -0.996 3.510 0.549; H -0.036 3.325 2.005; H 1.172 3.767 -0.377; H 1.918 2.762 0.867; H 2.137 1.359 -1.069; H 0.399 0.775 -2.608"}}, {"species": "Mo(cod)⁺", "spin": "quartet", "⟨S²⟩_in_ωB97M-V": 3.78, "spins_relaxed": ["doublet", "quartet", "sextet"], "electronic_energies_of_other_low_spins_over_this_one_eV": {"doublet": {"ωB97M-V": 0.06, "PBE0-D3(BJ)": 0.12, "r²SCAN-D4": 0.1, "B2GP-PLYP-D3(BJ)": -0.03}}, "starts_relaxed": {"by the learned potential": 42, "by DFT": 6}, "in_ωB97X-D3(BJ)": {"parts": [{"part": "Mo", "count": 1, "Hirshfeld_charge_e": 0.72, "Hirshfeld_spin": 2.72}, {"part": "cod", "count": 1, "distances_Å": {"Mo–C": [2.09, 2.103, 2.339, 2.369]}, "Hirshfeld_charge_e": 0.28, "Hirshfeld_spin": 0.28}], "zero_point_energy_eV": 4.975, "atoms_Å": "Mo 0.000 0.000 0.000; C -1.314 2.178 -1.721; C -2.453 1.643 -0.826; C -2.005 1.091 0.511; C -1.053 1.643 1.343; C -0.335 2.954 1.086; C 1.013 2.807 0.344; C 1.047 1.678 -0.676; C -0.025 1.364 -1.600; H -1.659 2.157 -2.764; H -1.104 3.234 -1.503; H -3.208 2.430 -0.644; H -2.988 0.838 -1.353; H -2.609 0.268 0.924; H -0.948 1.201 2.345; H -1.013 3.617 0.532; H -0.159 3.440 2.057; H 1.265 3.767 -0.139; H 1.814 2.621 1.077; H 2.063 1.422 -1.017; H 0.298 0.872 -2.532"}}, {"species": "Mo(cod)⁻", "spin": "doublet", "⟨S²⟩_in_ωB97M-V": 1.46, "spins_relaxed": ["doublet", "quartet", "sextet"], "electronic_energies_of_other_low_spins_over_this_one_eV": {"quartet": {"ωB97M-V": 0.05, "PBE0-D3(BJ)": -0.04, "r²SCAN-D4": 0.0, "B2GP-PLYP-D3(BJ)": -0.02}}, "starts_relaxed": {"by the learned potential": 42, "by DFT": 6}, "in_ωB97X-D3(BJ)": {"parts": [{"part": "Mo", "count": 1, "Hirshfeld_charge_e": -0.03, "Hirshfeld_spin": 0.96}, {"part": "cod", "count": 1, "distances_Å": {"Mo–C": [2.094, 2.094, 2.106, 2.106]}, "Hirshfeld_charge_e": -0.97, "Hirshfeld_spin": 0.04}], "zero_point_energy_eV": 4.873, "atoms_Å": "Mo 0.000 0.000 0.000; C -1.830 2.363 0.699; C -0.506 2.615 1.461; C 0.643 1.765 0.925; C 1.041 1.762 -0.498; C 0.323 2.641 -1.530; C -0.856 1.902 -2.209; C -1.408 0.771 -1.345; C -1.865 0.976 0.045; H -2.680 2.473 1.396; H -1.982 3.145 -0.068; H -0.266 3.701 1.467; H -0.649 2.332 2.520; H 1.480 1.664 1.640; H 2.127 1.658 -0.671; H -0.036 3.570 -1.050; H 1.039 2.973 -2.303; H -1.643 2.628 -2.511; H -0.493 1.443 -3.147; H -1.992 0.029 -1.921; H -2.733 0.359 0.339"}}], "notes_on_the_results": {"doubts": ["ωB97M-V lies 0.48 eV outside the other functionals' range for e⁻ + Mo(cod) → Mo⁺ + cod + 2 e⁻ (and over 0.3 eV for 1 more threshold), so the main value is unsure. In smaller compounds of transition metals where it did so, CCSD(T) usually lay towards the others.", "The methods disagree on the spin of Mo(cod)⁺: the doublet is lower in B2GP-PLYP-D3(BJ), by up to 0.03 eV. The relaxed Mo(cod)⁺ is taken as the quartet in every method.", "The methods disagree on the spin of Mo(cod)⁻: the quartet is lower in PBE0-D3(BJ) and B2GP-PLYP-D3(BJ), by up to 0.04 eV. The relaxed Mo(cod)⁻ is taken as the doublet in every method.", "In ωB97M-V, Mo(cod)⁻ is a mixture of spins (⟨S²⟩ is 1.46, against 0.75 for a pure doublet), and no energy is corrected for that.", "In ωB97M-V, Mo(cod)⁻ at the neutral's structure is a mixture of spins (⟨S²⟩ is 1.45, against 0.75 for a pure doublet), and no energy is corrected for that."]}, "run_times": ["search over shapes, conformers and spins, with the learned potential OrbMol-v2 (21 atoms): 171 s on 4 vCPUs (AMD EPYC).", "ωB97X-D3(BJ) relaxations of a neutral species, with its vibrations, and its single points in four functionals and with spin–orbit coupling, and its ions at that structure, its Hartree–Fock orbitals and its dipole in small fields, in PySCF, 2 runs (20 to 21 atoms): 596 to 3,955 s each on 8 vCPUs (AMD EPYC).", "search over the ions' shapes, conformers and spins, with the learned potential OrbMol-v2, 2 runs (20 to 21 atoms): 85 to 120 s each on 4 vCPUs (AMD EPYC).", "ωB97X-D3(BJ) relaxations of a cation, with its vibrations, and its single points in four functionals and with spin–orbit coupling, in PySCF, 2 runs (20 to 21 atoms): 1,053 to 2,390 s each on 8 vCPUs (AMD EPYC).", "ωB97X-D3(BJ) relaxations of an anion, with its vibrations, and its single points in four functionals and with spin–orbit coupling, in PySCF (21 atoms): 2,778 s on 8 vCPUs (Intel Xeon).", "ωB97X-D3(BJ) relaxations of a neutral species, with its vibrations, and its single points in four functionals and with spin–orbit coupling, and its ions at that structure, its Hartree–Fock orbitals and its dipole in small fields, in PySCF (1 atoms): 51 s on 4 vCPUs (AMD EPYC).", "ωB97X-D3(BJ) relaxations of a cation, with its vibrations, and its single points in four functionals and with spin–orbit coupling, in PySCF (1 atoms): 43 s on 4 vCPUs (AMD EPYC).", "ωB97X-D3(BJ) relaxations of an anion, with its vibrations, and its single points in four functionals and with spin–orbit coupling, in PySCF (1 atoms): 40 s on 4 vCPUs (AMD EPYC).", "ωB97X-D3(BJ) relaxations of an anion, in PySCF (20 atoms): 167 s on 8 vCPUs (AMD EPYC)."]}